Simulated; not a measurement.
{"formula": "Ag2InAlTe4", "space_group": "I-4", "property": "effective masses", "method": {"name": "r²SCAN+rVV10 without spin–orbit coupling or phonons, as the bare bands' conductivity masses, averaged over each edge's carriers at 300 K", "program": "The DFT code and BoltzTraP2 26.3.1", "known_error": "In our tests against HSE06 with spin–orbit coupling, r²SCAN's mean masses were 8% off for the electrons of 12 semiconductors and 13% off for the holes of nine, which were mostly too light."}, "notes": ["A carrier's mass is the harmonic mean over directions.", "The distance to the next band is the least at one k-point, among the states within 0.1 eV of the edge.", "Spin–orbit coupling on its heavy atoms can change the masses markedly.", "The remaining notes are on the crystal's structure and ground state.", "r²SCAN+rVV10 puts Cu's and Ag's filled d levels too high, so such a compound's gap is typically 0.6 to 1.1 eV too narrow, and can close.", "With spin–orbit coupling a gap in r²SCAN+rVV10 is usually too narrow, so it needn't be nearer the real one than the gap without."], "structure": {"cell": {"a": 6.412, "c": 12.382}, "sites": [["Ag", "2a", 0, 0, 0], ["Ag", "2c", 0, 0.5, 0.25], ["In", "2b", 0, 0, 0.5], ["Al", "2d", 0, 0.5, 0.75], ["Te", "8g", 0.2373, 0.2584, 0.8693]], "relaxed_in": "r²SCAN+rVV10", "starting_structure": "a calculated one, made by putting other elements into a structure from the Materials Project or the Crystallography Open Database and relaxing it with the learned potential PET-OMat"}, "values": {"electron_mass_mₑ": 0.12, "electron_masses_by_direction_mₑ": {"in the ab plane": 0.12, "along c": 0.13}, "electron_density_of_states_mass_mₑ": 0.12, "effective_density_of_conduction_states_at_300_K_per_cm3": 1e+18, "conduction_bottom_at": "Γ", "distance_to_the_next_conduction_band_eV": 1.16, "hole_mass_mₑ": 0.61, "hole_masses_by_direction_mₑ": {"in the ab plane": 0.67, "along c": 0.52}, "hole_density_of_states_mass_mₑ": 0.83, "effective_density_of_valence_states_at_300_K_per_cm3": 1.9e+19, "valence_top_at": "Γ", "distance_to_the_next_valence_band_eV": 0.03}, "ground_state": {"method": "r²SCAN+rVV10", "program": "dft", "energy_above_hull_meV_per_atom": 0, "magnetic_order": "none"}, "run_times": {"this_property": ["r²SCAN+rVV10 single point with band energies (8 atoms, 36 k-points, bands at 34 k-points): 40 s on 4 vCPUs (Intel Xeon).", "r²SCAN+rVV10 single point with band energies, 5 runs (8 atoms, 36 k-points): from 17 s (bands at 186 k-points) to 32 s (bands at 320 k-points) on 16 vCPUs (AMD EPYC), summing to 1.9 min.", "BoltzTraP2, band interpolation and Boltzmann transport (8 atoms, 4 bands, 713 irreducible k-points): 16 s on 4 vCPUs (Intel Xeon).", "Together these used 34 vCPU-minutes."]}}